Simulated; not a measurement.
{"formula": "Cs2Th(SH)2S2", "space_group": "P-1", "property": "Bader charges", "method": {"name": "r²SCAN+rVV10, with Bader's analysis of the density", "program": "our DFT code", "known_error": "In our tests on over 100 crystals, our DFT code's and VASP's mean charges of an element differed by 0.01 e in the median, and by about 0.3 e at most, in perchlorates, where our DFT code's match a calculation with all the electrons."}, "notes": ["Sites are numbered by element in the order of the structure's list, and are given only where an element's atoms differ by 0.05 e or more.", "A Bader charge is not an oxidation state: in a salt it's usually smaller, and in an alloy it also counts how the atoms share the space.", "Our own script averages the atoms' charges, and gives any maximum of the density on a bond between two like atoms of a non-metal or metalloid to those atoms.", "The values leave out spin–orbit coupling.", "The remaining notes are on the crystal's structure and ground state.", "The gap in r²SCAN+rVV10 is typically 20 to 30% too narrow, by our tests."], "values": {"mean_charges_e": {"Cs": 0.82, "Th": 2.37, "H": -0.05, "S": -0.98}, "charges_of_unlike_sites_e": {"S1": -0.68, "S2": -1.28}, "mean_basin_volumes_Å3": {"Cs": 38.1, "Th": 21.0, "H": 7.2, "S": 34.9}}, "structure": {"cell": {"a": 4.118, "b": 7.56, "c": 9.081, "alpha": 112.73, "beta": 102.71, "gamma": 91.06}, "sites": [["Cs", "2i", 0.1449, 0.6307, 0.2798], ["Th", "1a", 0, 0, 0], ["H", "2i", 0.1453, 0.8905, 0.6543], ["S", "2i", 0.174, 0.167, 0.3554], ["S", "2i", 0.4963, 0.757, -0.0006]], "relaxed_in": "r²SCAN+rVV10", "starting_structure": "a calculated one from the Alexandria database"}, "ground_state": {"method": "r²SCAN+rVV10", "program": "our DFT code", "energy_above_hull_meV_per_atom": 32, "magnetic_order": "none"}, "run_times": {"this_property": ["Our DFT code, r²SCAN+rVV10 single point with Bader charges (9 atoms, 160 k-points): 16 s on 16 vCPUs (Intel Xeon)."]}}